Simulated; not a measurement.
{"formula": "SrSn2O3", "space_group": "Pcca", "property": "orbital make-up of the electronic states", "method": {"name": "r²SCAN+rVV10, with Löwdin's projections of the states", "program": "our DFT code", "known_error": "In our tests on 61 crystals, our DFT code and VASP agreed within 0.05 eV on a centre and 1 point on a share nine times in ten, but another choice of orbitals often changes a share by 10 to 60% of itself, and typically moves a centre by 0.1 eV, or by 0.3 for an early metal's d and 0.7 for a metal's p."}, "notes": ["Our DFT code projects the states on free atoms' orbitals, made orthogonal by Löwdin's method, and our own script averages over energy, so counts and shares are approximate.", "A shell's centre is the mean energy of the middle 80% of its filled states, over all its element's atoms, and its marks are the means around their 10% and 90% points. Its count includes its share of the bonds, so a formally empty shell has one too.", "What a shell has below the lowest energy that is counted, as in the 2s bands of N, O and F, is left out, so its count can be short.", "Energies are from the valence-band top, and states are counted down to −12 eV, or −17 for Sn 5s. A shell may have gaps between its marks, so its centre is a mean and needn't be a level. Weight in a distant band can pull a mark far out, and the centre too.", "The shares of the highest filled and the lowest empty state are means over any states that are degenerate with them. Those within 0.3 eV can differ, since a flatter band nearby can outweigh that state.", "The rest of the states lies in shells that aren't named, such as most elements' outer s, or in no orbital, as between the atoms. Most metals' empty p shells aren't projected on, so their neighbours' counts and shares take in part of that weight.", "The empty d shell of Sr is projected on for the shares, and not for the counts.", "The d shell of Sr is wide enough to take in part of the neighbours' states, so its weight in the filled states can be too high.", "These states are calculated without spin–orbit coupling, which would split Sn 5p.", "The remaining notes are on the crystal's structure and ground state.", "The gap in r²SCAN+rVV10 is typically 20 to 30% too narrow, by our tests."], "values": {"filled_shells": {"Sn 5s": {"electrons_per_atom": 1.5, "centre_eV": -4.25, "lower_mark_eV": -6.9, "upper_mark_eV": -0.2}, "Sn 5p": {"electrons_per_atom": 1.3, "centre_eV": -2.63, "lower_mark_eV": -4.6, "upper_mark_eV": -0.3}, "O 2p": {"electrons_per_atom": 5.1, "centre_eV": -3.09, "lower_mark_eV": -5.6, "upper_mark_eV": -1.4}}, "shares_within_0.3_eV_of_the_valence_band_top_percent": {"Sn 5s": 40, "O 2p": 31, "Sn 5p": 25, "Sr 4d": 2, "the rest": 2}, "shares_within_0.3_eV_of_the_conduction_band_bottom_percent": {"Sn 5p": 62, "O 2p": 18, "Sr 4d": 4, "Sn 5s": 2, "the rest": 14}, "shares_of_the_highest_filled_state_percent": {"Sn 5s": 51, "Sn 5p": 31, "O 2p": 17, "Sr 4d": 1, "the rest": 1}, "shares_of_the_lowest_empty_state_percent": {"Sn 5p": 61, "O 2p": 18, "Sr 4d": 5, "Sn 5s": 1, "the rest": 14}}, "structure": {"cell": {"a": 5.686, "b": 9.64, "c": 9.831}, "sites": [["Sr", "4d", 0.25, 0, 0.1241], ["Sn", "8f", 0.1326, 0.2878, 0.4097], ["O", "4c", 0, 0.164, 0.25], ["O", "8f", 0.0722, 0.1637, 0.9511]], "relaxed_in": "r²SCAN+rVV10", "starting_structure": "a calculated one from the Open Quantum Materials Database"}, "ground_state": {"method": "r²SCAN+rVV10", "program": "our DFT code", "energy_above_hull_meV_per_atom": 139, "magnetic_order": "none"}, "run_times": {"this_property": ["Our DFT code, r²SCAN+rVV10 single point with density of states, 2 runs (24 atoms, 45 k-points, 360-point k-mesh for the density of states): 49 to 55 s each on 16 vCPUs (AMD EPYC).", "Of these, the runs added for the analysis of the shells (methods run: r²SCAN+rVV10) used 13 vCPU-minutes.", "Of these, the runs added for the analysis of the band edges (methods run: r²SCAN+rVV10) used 15 vCPU-minutes.", "A calculation may also rest on runs that weren't added for it."]}}